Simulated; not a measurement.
{"material": "amorphous Ga₀.₇Hf₀.₃O₁.₆₅ on GaN", "family": "amorphous insulators on GaN and silicon carbide", "design": {"channel": "GaN", "host": "Ga", "guest": "Hf", "share": 0.3, "nitrogen": 0}, "what": "one periodic stack of amorphous Ga₀.₇Hf₀.₃O₁.₆₅ and GaN(0001), with two interfaces", "formula": "Ga152Hf14H18N120O85", "method": "Quenched from the melt with the learned potential PET-MAD, and partly relaxed in r²SCAN with the channel's inner planes held. The barriers use this stack's line-up, HSE06 edges for the channel, and dielectric-dependent PBE0 edges for the vibrating glass. The channel is two mirrored halves, whose backs are capped with hydrogen and face each other across a gap.", "check_against_measurements": {"summary": "Barriers for holes were compared with 18 photoemission values from three groups, mostly of simple oxides on GaN. A change of insulator within one group's values was 0.63 eV off, against 1.03 eV for predicting no change, but among the metal oxides alone it was hardly better than predicting no change. Barriers for electrons failed the same check (1.6 eV off, no better than no change), and oxynitrides, the interface's own dipole and the other properties are unchecked.", "properties": {"barrier for holes": {"bar": "missed, with an error in a change of 0.63 eV, where 0.5 was allowed and predicting no change gives 1.03", "least_change_taken_as_resolved": "0.65 eV"}}, "failed": {"barrier for electrons": "an error in a change of 1.63 eV, against a bar of 0.50 and 1.60 for predicting no change"}}, "known_limit": "Against 12 measured cases on GaN and SiC, ten of this method's conduction edges were within about 0.8 eV, as often high as low. MgO's was about 3 eV too low, and that of an oxide of Al and Ti 1.5 eV too high. So a change in the barrier for electrons between insulators was no better than predicting none.", "caveats": ["By our own rule, a cell is partly crystallised if its cations' strongest Bragg peak is over half a perfect crystal's. Glassy ones have 0.15 to 0.4 of it, and some lie between.", "The hybrid's gaps of these glasses can miss those of real films by about 2 eV either way. Silica's is 9.9 eV against a measured 8.9 (Afanas'ev and Stesmans, 2000), and MgO's barriers on GaN are 2.3 eV for holes and 0.1 for electrons, against a measured 1.2 and 2.8 (Supardan and colleagues, 2019)."], "against_photoemission": "This very pair wasn't compared. In the check's Ga₂O₃ on GaN, the insulator's conduction edge over the channel's valence edge is 0.38 eV below one group's measured value, and the barrier for holes is within 0.1 eV of one group's measured value. This design may miss by another amount.", "quench_ps": 13.8, "partly_crystallised": false, "strongest_bragg_peak_of_the_cations": 0.199, "barriers_ev": {"electrons": 1.158, "holes": 0.972}, "r2scan_gap_at_one_k_point_ev": 1.971, "largest_force_left_ev_angstrom": 0.142, "structure_from_learned_potential": {"lattice_angstrom": [[9.567, 5.524, 0.0], [-9.567, 5.524, 0.0], [0.0, 0.0, 46.47]], "sites_fractional": [["Ga", 0.0022, 0.5013, 0.6043], ["Ga", 0.1693, 0.8355, 0.6046], ["Ga", 0.0021, 0.0, 0.601], ["Ga", 0.1698, 0.3349, 0.6049], ["Ga", 0.3361, 0.6693, 0.6021], ["Ga", 0.3332, 0.1653, 0.6037], ["Ga", 0.4992, 0.4988, 0.6053], ["Ga", 0.6668, 0.8341, 0.6041], ["Ga", 0.4974, 0.9977, 0.6035], ["Ga", 0.6684, 0.3289, 0.6048], ["Ga", 0.8335, 0.6671, 0.605], ["Ga", 0.8342, 0.1651, 0.6018], ["N", 0.1676, 0.6685, 0.5901], ["N", 0.3326, 0.0001, 0.5897], ["N", 0.17, 0.1701, 0.5895], ["N", 0.3343, 0.4993, 0.59], ["N", 0.5031, 0.8357, 0.5891], ["N", 0.5027, 0.3328, 0.5912], ["N", 0.6654, 0.6657, 0.5913], ["N", 0.8332, 0.9981, 0.589], ["N", 0.6659, 0.1642, 0.5899], ["N", 0.8324, 0.4973, 0.5909], ["N", 0.002, 0.8323, 0.5898], ["N", 0.003, 0.3347, 0.5908], ["Ga", 0.1667, 0.6672, 0.548], ["Ga", 0.3329, 0.9997, 0.5479], ["Ga", 0.1677, 0.1679, 0.5477], ["Ga", 0.3336, 0.4995, 0.5481], ["Ga", 0.5009, 0.834, 0.5476], ["Ga", 0.5006, 0.3335, 0.5486], ["Ga", 0.6664, 0.6664, 0.5487], ["Ga", 0.8327, 0.9992, 0.5474], ["Ga", 0.666, 0.1664, 0.5479], ["Ga", 0.833, 0.4995, 0.5486], ["Ga", 0.0004, 0.8326, 0.5479], ["Ga", 0.0012, 0.3341, 0.5482], ["N", 0.0, 0.5, 0.5341], ["N", 0.1667, 0.8333, 0.5341], ["N", 0.0, 0.0, 0.5341], ["N", 0.1667, 0.3333, 0.5341], ["N", 0.3333, 0.6667, 0.5341], ["N", 0.3333, 0.1667, 0.5341], ["N", 0.5, 0.5, 0.5341], ["N", 0.6667, 0.8333, 0.5341], ["N", 0.5, 0.0, 0.5341], ["N", 0.6667, 0.3333, 0.5341], ["N", 0.8333, 0.6667, 0.5341], ["N", 0.8333, 0.1667, 0.5341], ["Ga", 0.0, 0.5, 0.492], ["Ga", 0.1667, 0.8333, 0.492], ["Ga", 0.0, 0.0, 0.492], ["Ga", 0.1667, 0.3333, 0.492], ["Ga", 0.3333, 0.6667, 0.492], ["Ga", 0.3333, 0.1667, 0.492], ["Ga", 0.5, 0.5, 0.492], ["Ga", 0.6667, 0.8333, 0.492], ["Ga", 0.5, 0.0, 0.492], ["Ga", 0.6667, 0.3333, 0.492], ["Ga", 0.8333, 0.6667, 0.492], ["Ga", 0.8333, 0.1667, 0.492], ["N", 0.1667, 0.6667, 0.4782], ["N", 0.3333, 1.0, 0.4782], ["N", 0.1667, 0.1667, 0.4782], ["N", 0.3333, 0.5, 0.4782], ["N", 0.5, 0.8333, 0.4782], ["N", 0.5, 0.3333, 0.4782], ["N", 0.6667, 0.6667, 0.4782], ["N", 0.8333, 1.0, 0.4782], ["N", 0.6667, 0.1667, 0.4782], ["N", 0.8333, 0.5, 0.4782], ["N", 0.0, 0.8333, 0.4782], ["N", 1.0, 0.3333, 0.4782], ["Ga", 0.1667, 0.6667, 0.4361], ["Ga", 0.3333, 1.0, 0.4361], ["Ga", 0.1667, 0.1667, 0.4361], ["Ga", 0.3333, 0.5, 0.4361], ["Ga", 0.5, 0.8333, 0.4361], ["Ga", 0.5, 0.3333, 0.4361], ["Ga", 0.6667, 0.6667, 0.4361], ["Ga", 0.8333, 1.0, 0.4361], ["Ga", 0.6667, 0.1667, 0.4361], ["Ga", 0.8333, 0.5, 0.4361], ["Ga", 0.0, 0.8333, 0.4361], ["Ga", 1.0, 0.3333, 0.4361], ["N", 0.0, 0.5, 0.4223], ["N", 0.1667, 0.8333, 0.4223], ["N", 0.0, 0.0, 0.4223], ["N", 0.1667, 0.3333, 0.4223], ["N", 0.3333, 0.6667, 0.4223], ["N", 0.3333, 0.1667, 0.4223], ["N", 0.5, 0.5, 0.4223], ["N", 0.6667, 0.8333, 0.4223], ["N", 0.5, 0.0, 0.4223], ["N", 0.6667, 0.3333, 0.4223], ["N", 0.8333, 0.6667, 0.4223], ["N", 0.8333, 0.1667, 0.4223], ["Ga", 0.0, 0.5, 0.3802], ["Ga", 0.1667, 0.8333, 0.3802], ["Ga", 0.0, 0.0, 0.3802], ["Ga", 0.1667, 0.3333, 0.3802], ["Ga", 0.3333, 0.6667, 0.3802], ["Ga", 0.3333, 0.1667, 0.3802], ["Ga", 0.5, 0.5, 0.3802], ["Ga", 0.6667, 0.8333, 0.3802], ["Ga", 0.5, 0.0, 0.3802], ["Ga", 0.6667, 0.3333, 0.3802], ["Ga", 0.8333, 0.6667, 0.3802], ["Ga", 0.8333, 0.1667, 0.3802], ["N", 0.1667, 0.6667, 0.3665], ["N", 0.3333, 1.0, 0.3665], ["N", 0.1667, 0.1667, 0.3665], ["N", 0.3333, 0.5, 0.3665], ["N", 0.5, 0.8333, 0.3665], ["N", 0.5, 0.3333, 0.3665], ["N", 0.6667, 0.6667, 0.3665], ["N", 0.8333, 1.0, 0.3665], ["N", 0.6667, 0.1667, 0.3665], ["N", 0.8333, 0.5, 0.3665], ["N", 0.0, 0.8333, 0.3665], ["N", 1.0, 0.3333, 0.3665], ["H", 0.3333, 1.0, 0.3445], ["H", 0.1667, 0.1667, 0.3445], ["H", 0.3333, 0.5, 0.3445], ["H", 0.5, 0.8333, 0.3445], ["H", 0.6667, 0.6667, 0.3445], ["H", 0.6667, 0.1667, 0.3445], ["H", 0.8333, 0.5, 0.3445], ["H", 0.0, 0.8333, 0.3445], ["H", 1.0, 0.3333, 0.3445], ["Ga", 0.9994, 0.5045, 0.001], ["Ga", 0.165, 0.8363, 0.0001], ["Ga", 0.9954, 0.0001, 0.0004], ["Ga", 0.1594, 0.3312, 0.0023], ["Ga", 0.328, 0.6624, 0.9993], ["Ga", 0.3264, 0.1668, 0.0004], ["Ga", 0.4988, 0.4978, 0.0017], ["Ga", 0.6592, 0.8306, 0.0011], ["Ga", 0.4931, 0.9987, 0.9955], ["Ga", 0.6655, 0.3299, 0.0019], ["Ga", 0.8314, 0.6657, 0.0019], ["Ga", 0.8257, 0.1623, 0.9993], ["N", 0.1678, 0.6705, 0.0141], ["N", 0.3315, 0.0015, 0.0129], ["N", 0.1607, 0.1657, 0.0149], ["N", 0.331, 0.498, 0.014], ["N", 0.4921, 0.8327, 0.0123], ["N", 0.4973, 0.3308, 0.0138], ["N", 0.6648, 0.6665, 0.0145], ["N", 0.827, 0.9973, 0.0139], ["N", 0.6582, 0.1599, 0.0132], ["N", 0.8313, 0.4988, 0.0149], ["N", 0.9973, 0.834, 0.0138], ["N", 0.9912, 0.3324, 0.0138], ["Ga", 0.1675, 0.6677, 0.056], ["Ga", 0.3342, 0.0002, 0.0552], ["Ga", 0.1661, 0.1662, 0.0564], ["Ga", 0.3332, 0.5002, 0.0561], ["Ga", 0.4985, 0.8341, 0.0551], ["Ga", 0.4995, 0.3326, 0.0561], ["Ga", 0.6668, 0.6671, 0.0564], ["Ga", 0.8328, 0.9999, 0.0559], ["Ga", 0.665, 0.1646, 0.0554], ["Ga", 0.8334, 0.4997, 0.0566], ["Ga", 0.0003, 0.8339, 0.056], ["Ga", 0.9981, 0.3329, 0.0559], ["N", 0.0, 0.5, 0.0697], ["N", 0.1667, 0.8333, 0.0697], ["N", 0.0, 0.0, 0.0697], ["N", 0.1667, 0.3333, 0.0697], ["N", 0.3333, 0.6667, 0.0697], ["N", 0.3333, 0.1667, 0.0697], ["N", 0.5, 0.5, 0.0697], ["N", 0.6667, 0.8333, 0.0697], ["N", 0.5, 0.0, 0.0697], ["N", 0.6667, 0.3333, 0.0697], ["N", 0.8333, 0.6667, 0.0697], ["N", 0.8333, 0.1667, 0.0697], ["Ga", 0.0, 0.5, 0.1118], ["Ga", 0.1667, 0.8333, 0.1118], ["Ga", 0.0, 0.0, 0.1118], ["Ga", 0.1667, 0.3333, 0.1118], ["Ga", 0.3333, 0.6667, 0.1118], ["Ga", 0.3333, 0.1667, 0.1118], ["Ga", 0.5, 0.5, 0.1118], ["Ga", 0.6667, 0.8333, 0.1118], ["Ga", 0.5, 0.0, 0.1118], ["Ga", 0.6667, 0.3333, 0.1118], ["Ga", 0.8333, 0.6667, 0.1118], ["Ga", 0.8333, 0.1667, 0.1118], ["N", 0.1667, 0.6667, 0.1256], ["N", 0.3333, 1.0, 0.1256], ["N", 0.1667, 0.1667, 0.1256], ["N", 0.3333, 0.5, 0.1256], ["N", 0.5, 0.8333, 0.1256], ["N", 0.5, 0.3333, 0.1256], ["N", 0.6667, 0.6667, 0.1256], ["N", 0.8333, 1.0, 0.1256], ["N", 0.6667, 0.1667, 0.1256], ["N", 0.8333, 0.5, 0.1256], ["N", 0.0, 0.8333, 0.1256], ["N", 1.0, 0.3333, 0.1256], ["Ga", 0.1667, 0.6667, 0.1677], ["Ga", 0.3333, 1.0, 0.1677], ["Ga", 0.1667, 0.1667, 0.1677], ["Ga", 0.3333, 0.5, 0.1677], ["Ga", 0.5, 0.8333, 0.1677], ["Ga", 0.5, 0.3333, 0.1677], ["Ga", 0.6667, 0.6667, 0.1677], ["Ga", 0.8333, 1.0, 0.1677], ["Ga", 0.6667, 0.1667, 0.1677], ["Ga", 0.8333, 0.5, 0.1677], ["Ga", 0.0, 0.8333, 0.1677], ["Ga", 1.0, 0.3333, 0.1677], ["N", 0.0, 0.5, 0.1814], ["N", 0.1667, 0.8333, 0.1814], ["N", 0.0, 0.0, 0.1814], ["N", 0.1667, 0.3333, 0.1814], ["N", 0.3333, 0.6667, 0.1814], ["N", 0.3333, 0.1667, 0.1814], ["N", 0.5, 0.5, 0.1814], ["N", 0.6667, 0.8333, 0.1814], ["N", 0.5, 0.0, 0.1814], ["N", 0.6667, 0.3333, 0.1814], ["N", 0.8333, 0.6667, 0.1814], ["N", 0.8333, 0.1667, 0.1814], ["Ga", 0.0, 0.5, 0.2236], ["Ga", 0.1667, 0.8333, 0.2236], ["Ga", 0.0, 0.0, 0.2236], ["Ga", 0.1667, 0.3333, 0.2236], ["Ga", 0.3333, 0.6667, 0.2236], ["Ga", 0.3333, 0.1667, 0.2236], ["Ga", 0.5, 0.5, 0.2236], ["Ga", 0.6667, 0.8333, 0.2236], ["Ga", 0.5, 0.0, 0.2236], ["Ga", 0.6667, 0.3333, 0.2236], ["Ga", 0.8333, 0.6667, 0.2236], ["Ga", 0.8333, 0.1667, 0.2236], ["N", 0.1667, 0.6667, 0.2373], ["N", 0.3333, 1.0, 0.2373], ["N", 0.1667, 0.1667, 0.2373], ["N", 0.3333, 0.5, 0.2373], ["N", 0.5, 0.8333, 0.2373], ["N", 0.5, 0.3333, 0.2373], ["N", 0.6667, 0.6667, 0.2373], ["N", 0.8333, 1.0, 0.2373], ["N", 0.6667, 0.1667, 0.2373], ["N", 0.8333, 0.5, 0.2373], ["N", 0.0, 0.8333, 0.2373], ["N", 1.0, 0.3333, 0.2373], ["H", 0.3333, 1.0, 0.2593], ["H", 0.1667, 0.1667, 0.2593], ["H", 0.3333, 0.5, 0.2593], ["H", 0.5, 0.8333, 0.2593], ["H", 0.6667, 0.6667, 0.2593], ["H", 0.6667, 0.1667, 0.2593], ["H", 0.8333, 0.5, 0.2593], ["H", 0.0, 0.8333, 0.2593], ["H", 1.0, 0.3333, 0.2593], ["O", 0.8819, 0.775, 0.7063], ["Ga", 0.4592, 0.1851, 0.79], ["Ga", 0.999, 0.6879, 0.6591], ["O", 0.3664, 0.6762, 0.6407], ["Ga", 0.3419, 0.5219, 0.6622], ["Ga", 0.7534, 0.2502, 0.9379], ["O", 0.7107, 0.6075, 0.7585], ["O", 0.1538, 0.1833, 0.7332], ["O", 0.2394, 0.3526, 0.7923], ["Ga", 0.2059, 0.8469, 0.7561], ["Hf", 0.4492, 0.6904, 0.8677], ["O", 0.9797, 0.6018, 0.6945], ["O", 0.3251, 0.6236, 0.9587], ["O", 0.4737, 0.9774, 0.643], ["O", 0.2922, 0.1578, 0.9614], ["O", 0.4541, 0.2624, 0.7557], ["O", 0.1763, 0.9234, 0.8566], ["O", 0.8469, 0.678, 0.6436], ["O", 0.6847, 0.3426, 0.9618], ["Ga", 0.6803, 0.6444, 0.895], ["Ga", 0.1799, 0.3527, 0.8708], ["O", 0.0224, 0.68, 0.9055], ["Ga", 0.6956, 0.9394, 0.7588], ["Ga", 0.5213, 0.9908, 0.7193], ["O", 0.1519, 0.8499, 0.9596], ["O", 0.6419, 0.0162, 0.6866], ["O", 0.0033, 0.0267, 0.6399], ["O", 0.3819, 0.9942, 0.7423], ["Hf", 0.129, 0.1764, 0.9342], ["O", 0.7023, 0.0997, 0.7425], ["Hf", 0.9946, 0.9638, 0.7209], ["O", 0.7774, 0.4155, 0.8604], ["O", 0.1966, 0.6853, 0.7429], ["O", 0.9808, 0.017, 0.961], ["Ga", 0.624, 0.2371, 0.8701], ["O", 0.0117, 0.5265, 0.6436], ["Ga", 0.8472, 0.5408, 0.8296], ["O", 0.2729, 0.1098, 0.8054], ["O", 0.6345, 0.8149, 0.9611], ["O", 0.0416, 0.5538, 0.9622], ["Ga", 0.5048, 0.8357, 0.6639], ["O", 0.8292, 0.157, 0.6417], ["O", 0.7176, 0.9586, 0.7981], ["Hf", 0.349, 0.67, 0.7192], ["Ga", 0.6722, 0.4907, 0.9457], ["O", 0.9906, 0.3092, 0.868], ["O", 0.1669, 0.569, 0.8961], ["Ga", 0.2966, 0.0156, 0.9406], ["O", 0.3165, 0.5021, 0.8519], ["O", 0.5228, 0.8325, 0.7402], ["O", 0.2087, 0.0887, 0.9103], ["O", 0.1812, 0.8211, 0.7977], ["O", 0.858, 0.9793, 0.8547], ["O", 0.031, 0.6285, 0.8496], ["O", 0.1355, 0.3282, 0.963], ["Hf", 0.0179, 0.5316, 0.765], ["Ga", 0.1335, 0.9389, 0.8176], ["O", 0.8362, 0.6449, 0.962], ["Ga", 0.6003, 0.5259, 0.7906], ["O", 0.3704, 0.8485, 0.6927], ["O", 0.4779, 0.4715, 0.6453], ["O", 0.6195, 0.1847, 0.9094], ["O", 0.9499, 0.8819, 0.8073], ["Ga", 0.841, 0.1074, 0.876], ["Ga", 0.2774, 0.1017, 0.8735], ["O", 0.9609, 0.0774, 0.6899], ["O", 0.4603, 0.1369, 0.6923], ["O", 0.6481, 0.4542, 0.6983], ["Ga", 0.4944, 0.6497, 0.9443], ["Hf", 0.1444, 0.48, 0.9357], ["O", 0.4543, 0.2004, 0.8611], ["O", 0.0154, 0.3469, 0.7508], ["O", 0.3384, 0.9689, 0.905], ["Ga", 0.8426, 0.2676, 0.7307], ["O", 0.527, 0.512, 0.9617], ["Ga", 0.708, 0.1813, 0.6657], ["O", 0.9763, 0.6962, 0.7569], ["Ga", 0.0026, 0.6879, 0.9438], ["Ga", 0.6193, 0.0179, 0.8227], ["O", 0.1732, 0.0099, 0.6915], ["Ga", 0.1732, 0.6809, 0.821], ["Hf", 0.5129, 0.3357, 0.6702], ["O", 0.3212, 0.5165, 0.7478], ["O", 0.8028, 0.7963, 0.9155], ["Hf", 0.7456, 0.8301, 0.8291], ["O", 0.6892, 0.9916, 0.9063], ["O", 0.192, 0.3436, 0.6456], ["O", 0.533, 0.0856, 0.8022], ["O", 0.204, 0.359, 0.911], ["O", 0.5031, 0.6215, 0.9068], ["O", 0.3051, 0.7495, 0.849], ["O", 0.1987, 0.5088, 0.6913], ["Ga", 0.5159, 0.9799, 0.9143], ["O", 0.9201, 0.49, 0.8012], ["O", 0.4068, 0.7963, 0.8994], ["Hf", 0.9608, 0.4685, 0.882], ["O", 0.5222, 0.6361, 0.7992], ["O", 0.3384, 0.294, 0.6925], ["O", 0.6748, 0.8612, 0.6443], ["O", 0.8378, 0.4271, 0.7414], ["O", 0.1916, 0.5722, 0.7947], ["O", 0.6493, 0.2915, 0.6456], ["Hf", 0.2167, 0.7843, 0.8832], ["Ga", 0.3081, 0.2819, 0.8197], ["O", 0.4592, 0.9991, 0.9554], ["O", 0.7621, 0.6326, 0.8149], ["Hf", 0.8111, 0.5821, 0.7209], ["O", 0.3212, 0.1506, 0.6441], ["O", 0.5009, 0.3591, 0.81], ["O", 0.144, 0.9682, 0.7479], ["O", 0.7045, 0.1346, 0.8549], ["O", 0.6369, 0.6793, 0.8596], ["O", 0.9558, 0.1132, 0.9102], ["O", 0.6878, 0.4936, 0.9078], ["O", 0.1693, 0.8375, 0.6457], ["Hf", 0.324, 0.1412, 0.7263], ["Ga", 0.342, 0.5497, 0.7884], ["O", 0.8467, 0.9085, 0.753], ["Ga", 0.8738, 0.7675, 0.7746], ["Ga", 0.175, 0.3295, 0.7529], ["Ga", 0.329, 0.9754, 0.6677], ["O", 0.5723, 0.8518, 0.8417], ["O", 0.9242, 0.3769, 0.9212], ["Hf", 0.804, 0.9512, 0.9341], ["Hf", 0.1636, 0.163, 0.6678], ["Ga", 0.8409, 0.0069, 0.6583], ["O", 0.4726, 0.6687, 0.6876], ["Ga", 0.0222, 0.466, 0.6803], ["O", 0.789, 0.1334, 0.9603], ["O", 0.214, 0.2177, 0.8545], ["O", 0.862, 0.2994, 0.6912]]}, "structure_after_r2scan": {"lattice_angstrom": [[9.567, 5.524, 0.0], [-9.567, 5.524, 0.0], [0.0, 0.0, 46.47]], "sites_fractional": [["Ga", 0.0025, 0.4986, 0.6044], ["Ga", 0.169, 0.8327, 0.6049], ["Ga", 0.0023, 0.9982, 0.6013], ["Ga", 0.17, 0.3318, 0.605], ["Ga", 0.336, 0.6662, 0.6021], ["Ga", 0.3328, 0.163, 0.6038], ["Ga", 0.4998, 0.4961, 0.605], ["Ga", 0.6672, 0.8316, 0.6039], ["Ga", 0.4968, 0.9945, 0.6036], ["Ga", 0.6687, 0.3261, 0.6047], ["Ga", 0.8346, 0.6648, 0.6048], ["Ga", 0.8341, 0.162, 0.602], ["N", 0.1678, 0.6664, 0.5901], ["N", 0.3325, 0.9976, 0.5899], ["N", 0.1699, 0.1677, 0.5895], ["N", 0.3345, 0.4965, 0.5899], ["N", 0.503, 0.8329, 0.5891], ["N", 0.503, 0.3302, 0.5911], ["N", 0.6661, 0.6634, 0.5911], ["N", 0.8336, 0.9958, 0.5889], ["N", 0.6657, 0.1611, 0.5899], ["N", 0.8329, 0.4947, 0.5908], ["N", 0.0028, 0.8311, 0.5898], ["N", 0.003, 0.3319, 0.5909], ["Ga", 0.1667, 0.6671, 0.5482], ["Ga", 0.3328, 0.9994, 0.5481], ["Ga", 0.1676, 0.1676, 0.5478], ["Ga", 0.3336, 0.4991, 0.5482], ["Ga", 0.5009, 0.8338, 0.5477], ["Ga", 0.5007, 0.3331, 0.5486], ["Ga", 0.6665, 0.6662, 0.5487], ["Ga", 0.8329, 0.999, 0.5474], ["Ga", 0.666, 0.1661, 0.548], ["Ga", 0.833, 0.4992, 0.5486], ["Ga", 0.0006, 0.8326, 0.5481], ["Ga", 0.0012, 0.3339, 0.5484], ["N", 0.0, 0.5, 0.5341], ["N", 0.1667, 0.8333, 0.5341], ["N", 0.0, 0.0, 0.5341], ["N", 0.1667, 0.3333, 0.5341], ["N", 0.3333, 0.6667, 0.5341], ["N", 0.3333, 0.1667, 0.5341], ["N", 0.5, 0.5, 0.5341], ["N", 0.6667, 0.8333, 0.5341], ["N", 0.5, 0.0, 0.5341], ["N", 0.6667, 0.3333, 0.5341], ["N", 0.8333, 0.6667, 0.5341], ["N", 0.8333, 0.1667, 0.5341], ["Ga", 0.0, 0.5, 0.492], ["Ga", 0.1667, 0.8333, 0.492], ["Ga", 0.0, 0.0, 0.492], ["Ga", 0.1667, 0.3333, 0.492], ["Ga", 0.3333, 0.6667, 0.492], ["Ga", 0.3333, 0.1667, 0.492], ["Ga", 0.5, 0.5, 0.492], ["Ga", 0.6667, 0.8333, 0.492], ["Ga", 0.5, 0.0, 0.492], ["Ga", 0.6667, 0.3333, 0.492], ["Ga", 0.8333, 0.6667, 0.492], ["Ga", 0.8333, 0.1667, 0.492], ["N", 0.1667, 0.6667, 0.4782], ["N", 0.3333, 1.0, 0.4782], ["N", 0.1667, 0.1667, 0.4782], ["N", 0.3333, 0.5, 0.4782], ["N", 0.5, 0.8333, 0.4782], ["N", 0.5, 0.3333, 0.4782], ["N", 0.6667, 0.6667, 0.4782], ["N", 0.8333, 1.0, 0.4782], ["N", 0.6667, 0.1667, 0.4782], ["N", 0.8333, 0.5, 0.4782], ["N", 0.0, 0.8333, 0.4782], ["N", 1.0, 0.3333, 0.4782], ["Ga", 0.1667, 0.6667, 0.4361], ["Ga", 0.3333, 1.0, 0.4361], ["Ga", 0.1667, 0.1667, 0.4361], ["Ga", 0.3333, 0.5, 0.4361], ["Ga", 0.5, 0.8333, 0.4361], ["Ga", 0.5, 0.3333, 0.4361], ["Ga", 0.6667, 0.6667, 0.4361], ["Ga", 0.8333, 1.0, 0.4361], ["Ga", 0.6667, 0.1667, 0.4361], ["Ga", 0.8333, 0.5, 0.4361], ["Ga", 0.0, 0.8333, 0.4361], ["Ga", 1.0, 0.3333, 0.4361], ["N", 0.0, 0.5, 0.4223], ["N", 0.1667, 0.8333, 0.4223], ["N", 0.0, 0.0, 0.4223], ["N", 0.1667, 0.3333, 0.4223], ["N", 0.3333, 0.6667, 0.4223], ["N", 0.3333, 0.1667, 0.4223], ["N", 0.5, 0.5, 0.4223], ["N", 0.6667, 0.8333, 0.4223], ["N", 0.5, 0.0, 0.4223], ["N", 0.6667, 0.3333, 0.4223], ["N", 0.8333, 0.6667, 0.4223], ["N", 0.8333, 0.1667, 0.4223], ["Ga", 0.0, 0.5, 0.3802], ["Ga", 0.1667, 0.8333, 0.3802], ["Ga", 0.0, 0.0, 0.3802], ["Ga", 0.1667, 0.3333, 0.3802], ["Ga", 0.3333, 0.6667, 0.3802], ["Ga", 0.3333, 0.1667, 0.3802], ["Ga", 0.5, 0.5, 0.3802], ["Ga", 0.6667, 0.8333, 0.3802], ["Ga", 0.5, 0.0, 0.3802], ["Ga", 0.6667, 0.3333, 0.3802], ["Ga", 0.8333, 0.6667, 0.3802], ["Ga", 0.8333, 0.1667, 0.3802], ["N", 0.1667, 0.6667, 0.3665], ["N", 0.3333, 1.0, 0.3665], ["N", 0.1667, 0.1667, 0.3665], ["N", 0.3333, 0.5, 0.3665], ["N", 0.5, 0.8333, 0.3665], ["N", 0.5, 0.3333, 0.3665], ["N", 0.6667, 0.6667, 0.3665], ["N", 0.8333, 1.0, 0.3665], ["N", 0.6667, 0.1667, 0.3665], ["N", 0.8333, 0.5, 0.3665], ["N", 0.0, 0.8333, 0.3665], ["N", 1.0, 0.3333, 0.3665], ["H", 0.3333, 1.0, 0.3445], ["H", 0.1667, 0.1667, 0.3445], ["H", 0.3333, 0.5, 0.3445], ["H", 0.5, 0.8333, 0.3445], ["H", 0.6667, 0.6667, 0.3445], ["H", 0.6667, 0.1667, 0.3445], ["H", 0.8333, 0.5, 0.3445], ["H", 0.0, 0.8333, 0.3445], ["H", 1.0, 0.3333, 0.3445], ["Ga", 0.0024, 0.5085, 0.0006], ["Ga", 0.1684, 0.84, 0.9997], ["Ga", 0.9989, 0.0044, 1.0], ["Ga", 0.1623, 0.3349, 0.0019], ["Ga", 0.3316, 0.6662, 0.9989], ["Ga", 0.3295, 0.1704, 0.0004], ["Ga", 0.5017, 0.5011, 0.0012], ["Ga", 0.663, 0.8343, 0.0007], ["Ga", 0.4965, 0.0027, 0.9956], ["Ga", 0.6685, 0.3334, 0.0015], ["Ga", 0.8347, 0.6696, 0.0017], ["Ga", 0.8289, 0.166, 0.9991], ["N", 0.1712, 0.6741, 0.0139], ["N", 0.3344, 0.0046, 0.013], ["N", 0.1635, 0.1694, 0.0148], ["N", 0.334, 0.5016, 0.0138], ["N", 0.4955, 0.836, 0.0122], ["N", 0.5005, 0.3344, 0.0137], ["N", 0.6676, 0.6698, 0.0144], ["N", 0.8302, 0.0008, 0.0137], ["N", 0.6615, 0.1637, 0.0132], ["N", 0.8343, 0.5023, 0.0148], ["N", 0.0007, 0.8379, 0.0136], ["N", 0.9942, 0.3363, 0.0136], ["Ga", 0.1679, 0.6681, 0.0558], ["Ga", 0.3343, 0.0005, 0.0552], ["Ga", 0.1662, 0.1667, 0.0563], ["Ga", 0.3336, 0.5006, 0.0559], ["Ga", 0.4988, 0.8343, 0.055], ["Ga", 0.4999, 0.3332, 0.0559], ["Ga", 0.6671, 0.6674, 0.0562], ["Ga", 0.8331, 0.0003, 0.0557], ["Ga", 0.6653, 0.1651, 0.0553], ["Ga", 0.8338, 0.5001, 0.0564], ["Ga", 0.0006, 0.8344, 0.0558], ["Ga", 0.9983, 0.3334, 0.0557], ["N", 0.0, 0.5, 0.0697], ["N", 0.1667, 0.8333, 0.0697], ["N", 0.0, 0.0, 0.0697], ["N", 0.1667, 0.3333, 0.0697], ["N", 0.3333, 0.6667, 0.0697], ["N", 0.3333, 0.1667, 0.0697], ["N", 0.5, 0.5, 0.0697], ["N", 0.6667, 0.8333, 0.0697], ["N", 0.5, 0.0, 0.0697], ["N", 0.6667, 0.3333, 0.0697], ["N", 0.8333, 0.6667, 0.0697], ["N", 0.8333, 0.1667, 0.0697], ["Ga", 0.0, 0.5, 0.1118], ["Ga", 0.1667, 0.8333, 0.1118], ["Ga", 0.0, 0.0, 0.1118], ["Ga", 0.1667, 0.3333, 0.1118], ["Ga", 0.3333, 0.6667, 0.1118], ["Ga", 0.3333, 0.1667, 0.1118], ["Ga", 0.5, 0.5, 0.1118], ["Ga", 0.6667, 0.8333, 0.1118], ["Ga", 0.5, 0.0, 0.1118], ["Ga", 0.6667, 0.3333, 0.1118], ["Ga", 0.8333, 0.6667, 0.1118], ["Ga", 0.8333, 0.1667, 0.1118], ["N", 0.1667, 0.6667, 0.1256], ["N", 0.3333, 1.0, 0.1256], ["N", 0.1667, 0.1667, 0.1256], ["N", 0.3333, 0.5, 0.1256], ["N", 0.5, 0.8333, 0.1256], ["N", 0.5, 0.3333, 0.1256], ["N", 0.6667, 0.6667, 0.1256], ["N", 0.8333, 1.0, 0.1256], ["N", 0.6667, 0.1667, 0.1256], ["N", 0.8333, 0.5, 0.1256], ["N", 0.0, 0.8333, 0.1256], ["N", 1.0, 0.3333, 0.1256], ["Ga", 0.1667, 0.6667, 0.1677], ["Ga", 0.3333, 1.0, 0.1677], ["Ga", 0.1667, 0.1667, 0.1677], ["Ga", 0.3333, 0.5, 0.1677], ["Ga", 0.5, 0.8333, 0.1677], ["Ga", 0.5, 0.3333, 0.1677], ["Ga", 0.6667, 0.6667, 0.1677], ["Ga", 0.8333, 1.0, 0.1677], ["Ga", 0.6667, 0.1667, 0.1677], ["Ga", 0.8333, 0.5, 0.1677], ["Ga", 0.0, 0.8333, 0.1677], ["Ga", 1.0, 0.3333, 0.1677], ["N", 0.0, 0.5, 0.1814], ["N", 0.1667, 0.8333, 0.1814], ["N", 0.0, 0.0, 0.1814], ["N", 0.1667, 0.3333, 0.1814], ["N", 0.3333, 0.6667, 0.1814], ["N", 0.3333, 0.1667, 0.1814], ["N", 0.5, 0.5, 0.1814], ["N", 0.6667, 0.8333, 0.1814], ["N", 0.5, 0.0, 0.1814], ["N", 0.6667, 0.3333, 0.1814], ["N", 0.8333, 0.6667, 0.1814], ["N", 0.8333, 0.1667, 0.1814], ["Ga", 0.0, 0.5, 0.2236], ["Ga", 0.1667, 0.8333, 0.2236], ["Ga", 0.0, 0.0, 0.2236], ["Ga", 0.1667, 0.3333, 0.2236], ["Ga", 0.3333, 0.6667, 0.2236], ["Ga", 0.3333, 0.1667, 0.2236], ["Ga", 0.5, 0.5, 0.2236], ["Ga", 0.6667, 0.8333, 0.2236], ["Ga", 0.5, 0.0, 0.2236], ["Ga", 0.6667, 0.3333, 0.2236], ["Ga", 0.8333, 0.6667, 0.2236], ["Ga", 0.8333, 0.1667, 0.2236], ["N", 0.1667, 0.6667, 0.2373], ["N", 0.3333, 1.0, 0.2373], ["N", 0.1667, 0.1667, 0.2373], ["N", 0.3333, 0.5, 0.2373], ["N", 0.5, 0.8333, 0.2373], ["N", 0.5, 0.3333, 0.2373], ["N", 0.6667, 0.6667, 0.2373], ["N", 0.8333, 1.0, 0.2373], ["N", 0.6667, 0.1667, 0.2373], ["N", 0.8333, 0.5, 0.2373], ["N", 0.0, 0.8333, 0.2373], ["N", 1.0, 0.3333, 0.2373], ["H", 0.3333, 1.0, 0.2593], ["H", 0.1667, 0.1667, 0.2593], ["H", 0.3333, 0.5, 0.2593], ["H", 0.5, 0.8333, 0.2593], ["H", 0.6667, 0.6667, 0.2593], ["H", 0.6667, 0.1667, 0.2593], ["H", 0.8333, 0.5, 0.2593], ["H", 0.0, 0.8333, 0.2593], ["H", 1.0, 0.3333, 0.2593], ["O", 0.8888, 0.7647, 0.7055], ["Ga", 0.4669, 0.1865, 0.7898], ["Ga", 0.9979, 0.682, 0.66], ["O", 0.3664, 0.6687, 0.6405], ["Ga", 0.3435, 0.5152, 0.6623], ["Ga", 0.7598, 0.2577, 0.9378], ["O", 0.7112, 0.5978, 0.7577], ["O", 0.1563, 0.1748, 0.7324], ["O", 0.2421, 0.3465, 0.7925], ["Ga", 0.2145, 0.8411, 0.7563], ["Hf", 0.4642, 0.7004, 0.8672], ["O", 0.9817, 0.5932, 0.6948], ["O", 0.3323, 0.6314, 0.9583], ["O", 0.4701, 0.9684, 0.6429], ["O", 0.2989, 0.1641, 0.9615], ["O", 0.4577, 0.2583, 0.7553], ["O", 0.1871, 0.9286, 0.857], ["O", 0.8484, 0.6723, 0.6433], ["O", 0.6889, 0.3482, 0.9616], ["Ga", 0.6959, 0.6562, 0.8949], ["Ga", 0.1913, 0.364, 0.8706], ["O", 0.0302, 0.6874, 0.9051], ["Ga", 0.7014, 0.9293, 0.7588], ["Ga", 0.5276, 0.9799, 0.7196], ["O", 0.1578, 0.8562, 0.9594], ["O", 0.6444, 0.0084, 0.6861], ["O", 0.0032, 0.0261, 0.6401], ["O", 0.3892, 0.9883, 0.7418], ["Hf", 0.1385, 0.1856, 0.934], ["O", 0.7105, 0.0887, 0.7415], ["Hf", 0.9963, 0.951, 0.7213], ["O", 0.783, 0.4206, 0.8603], ["O", 0.2009, 0.6781, 0.7429], ["O", 0.9884, 0.0261, 0.9609], ["Ga", 0.6321, 0.2415, 0.8698], ["O", 0.0122, 0.5209, 0.6437], ["Ga", 0.8533, 0.5389, 0.8285], ["O", 0.2821, 0.1104, 0.8057], ["O", 0.6429, 0.8216, 0.9607], ["O", 0.0461, 0.5599, 0.9619], ["Ga", 0.5039, 0.828, 0.6637], ["O", 0.8264, 0.1492, 0.6416], ["O", 0.7308, 0.9632, 0.7978], ["Hf", 0.3514, 0.6599, 0.7195], ["Ga", 0.6785, 0.4973, 0.9455], ["O", 0.0025, 0.3226, 0.8679], ["O", 0.1743, 0.5768, 0.896], ["Ga", 0.3041, 0.0228, 0.9406], ["O", 0.3301, 0.5119, 0.8517], ["O", 0.528, 0.8228, 0.7402], ["O", 0.2211, 0.1, 0.9103], ["O", 0.1926, 0.822, 0.7978], ["O", 0.876, 0.9975, 0.8539], ["O", 0.0382, 0.631, 0.8485], ["O", 0.1422, 0.3361, 0.9628], ["Hf", 0.0207, 0.5224, 0.7653], ["Ga", 0.1445, 0.9391, 0.8177], ["O", 0.8421, 0.6511, 0.9619], ["Ga", 0.6026, 0.5259, 0.7901], ["O", 0.3733, 0.8406, 0.6928], ["O", 0.479, 0.4659, 0.6449], ["O", 0.6269, 0.1908, 0.9092], ["O", 0.9613, 0.8819, 0.8079], ["Ga", 0.8552, 0.1213, 0.8758], ["Ga", 0.2858, 0.1086, 0.8735], ["O", 0.9584, 0.064, 0.691], ["O", 0.4622, 0.1314, 0.6914], ["O", 0.6519, 0.4468, 0.6976], ["Ga", 0.5017, 0.6575, 0.9438], ["Hf", 0.1509, 0.4871, 0.9352], ["O", 0.4622, 0.2033, 0.8606], ["O", 0.0211, 0.3398, 0.7505], ["O", 0.3461, 0.9731, 0.9055], ["Ga", 0.8487, 0.2595, 0.7305], ["O", 0.5323, 0.5179, 0.9612], ["Ga", 0.7079, 0.1761, 0.6659], ["O", 0.9799, 0.6869, 0.7579], ["Ga", 0.0084, 0.695, 0.9433], ["Ga", 0.6337, 0.0262, 0.8221], ["O", 0.1776, 0.0033, 0.6911], ["Ga", 0.1853, 0.683, 0.8212], ["Hf", 0.5133, 0.3296, 0.6701], ["O", 0.3237, 0.5071, 0.7479], ["O", 0.8188, 0.8088, 0.9152], ["Hf", 0.7659, 0.8449, 0.8292], ["O", 0.6976, 0.9984, 0.906], ["O", 0.1929, 0.3371, 0.6455], ["O", 0.5476, 0.0918, 0.801], ["O", 0.2133, 0.3681, 0.9109], ["O", 0.5184, 0.6324, 0.9064], ["O", 0.3168, 0.7565, 0.8491], ["O", 0.2008, 0.5018, 0.6913], ["Ga", 0.5247, 0.9864, 0.9147], ["O", 0.9163, 0.4752, 0.8008], ["O", 0.4185, 0.8037, 0.8991], ["Hf", 0.9662, 0.479, 0.8821], ["O", 0.5248, 0.6353, 0.798], ["O", 0.3408, 0.2886, 0.6927], ["O", 0.6743, 0.8558, 0.644], ["O", 0.8429, 0.4188, 0.7408], ["O", 0.1945, 0.5681, 0.7952], ["O", 0.6486, 0.2848, 0.6452], ["Hf", 0.2279, 0.7912, 0.8832], ["Ga", 0.316, 0.2818, 0.8199], ["O", 0.466, 0.0062, 0.9557], ["O", 0.7716, 0.634, 0.8127], ["Hf", 0.8114, 0.5723, 0.7212], ["O", 0.3191, 0.1487, 0.6438], ["O", 0.5076, 0.3599, 0.8096], ["O", 0.1505, 0.9598, 0.7473], ["O", 0.7162, 0.1433, 0.8545], ["O", 0.6558, 0.6915, 0.8593], ["O", 0.9657, 0.1226, 0.91], ["O", 0.7033, 0.5048, 0.9078], ["O", 0.1684, 0.8313, 0.6458], ["Hf", 0.3284, 0.1338, 0.7262], ["Ga", 0.3433, 0.5433, 0.7885], ["O", 0.8493, 0.8928, 0.7537], ["Ga", 0.8762, 0.7531, 0.7764], ["Ga", 0.1787, 0.3196, 0.7531], ["Ga", 0.3271, 0.9654, 0.6686], ["O", 0.5866, 0.8605, 0.8412], ["O", 0.9301, 0.3838, 0.9209], ["Hf", 0.8127, 0.9596, 0.9338], ["Hf", 0.1636, 0.1579, 0.6687], ["Ga", 0.8388, 0.0007, 0.6592], ["O", 0.4745, 0.6618, 0.6873], ["Ga", 0.024, 0.4595, 0.6803], ["O", 0.7952, 0.1406, 0.96], ["O", 0.2241, 0.2261, 0.8549], ["O", 0.8642, 0.2912, 0.691]]}, "definitions": "The barrier for holes is the channel's valence edge less the insulator's, and that for electrons is the insulator's conduction edge less the channel's. By our own rule, the glass's valence edge passes over one filled level for every 20 anions, which in oxides usually puts it 0.2 to 0.7 eV under the highest, and with nitrogen can put it further. Its conduction edge passes over up to as many empty levels that are spread over fewer than ten atoms.", "run_times": ["r²SCAN and HSE06 on the channel's crystal (4 atoms): 11 s on 16 vCPUs (Intel Xeon).", "melt, quench and vibrations of the glass with PET-MAD, 6 runs (114 atoms): 2,426 to 3,129 s each on 4 vCPUs (AMD EPYC).", "r²SCAN relaxation of the glass in the DFT code, 6 runs (114 atoms): 169 to 341 s each on 16 vCPUs (AMD EPYC, Intel Xeon).", "levels of the glass in the DFT code, once with HSE06 and twice with dielectric-dependent PBE0, 6 runs (114 atoms): 512 to 925 s each on 16 vCPUs (AMD EPYC, Intel Xeon).", "melt and quench of the insulator on the channel with PET-MAD, 10 runs (299 atoms): 1,456 to 3,195 s each on 16 vCPUs (AMD EPYC).", "r²SCAN relaxation of the stack in the DFT code, 10 runs (389 atoms): 411 to 1,164 s each on 16 vCPUs (AMD EPYC, Intel Xeon)."]}